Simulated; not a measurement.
{"material": "rutile TiO₂ with 1 Mg for Ti and 1 O vacancy in 8 formula units, in the lowest arrangement found, as a (001) film at 0% biaxial strain", "wanted": "its permittivity, soft modes and gap, as a capacitor's dielectric", "series": ["rutile TiO₂ with 1 Mg for Ti and 1 O vacancy in 8 formula units, in the lowest arrangement found, as a (hkl) film at 0% biaxial strain: the film's plane changes", "rutile TiO₂ with 1 Mg for Ti and 1 O vacancy in 8 formula units, in the lowest arrangement found, as a (001) film under biaxial strain: the strain changes"], "method": "Plane-wave PAW DFT in VASP 6.6.1 (a patched build, r10), at 0 K and without spin, in a neutral periodic cell, Ti₇MgO₁₅. It has a cutoff of 600 eV, mostly the GW potentials, a correction for Pulay stress, and 16 k-points, moved a quarter of a step off Γ. The learned potential PET-MAD relaxed all 5 distinct arrangements of the added and missing atoms, and the film keeps the stress-free cell's. It then searched for distortions from 33 shaken starts, and PBEsol relaxed its lowest minimum. The arrangements had two searches, of which the second and longer favoured symmetric ones, and replaced the first only if PBEsol put it 3 meV per formula unit lower. Each functional relaxed the atoms and the lattice itself, and went on downhill wherever a vibration at Γ was unstable, alone or with a strain, whose stiffness was taken from the learned potential. So only distortions with this cell's period were tried. The film is a bulk cell with no surfaces, which can stretch and shear out of its plane. Its strain is counted from the stress-free cell's lattice in the same functional, with the shear that its dopants' order gives it, and is positive in tension. Force constants are by central differences: along all 66 directions in PBEsol, and along the soft and polar ones (11 in r²SCAN+rVV10 and 12 in the LDA) in the others, with PBEsol's between the rest. Optical permittivities and Born charges are by perturbation theory, which VASP doesn't have for meta-GGAs. So each permittivity that is labelled r²SCAN+rVV10 has that functional's structure and forces, but PBEsol's optical part and Born charges on that structure. For fields of 1 MV/cm, the atoms are relaxed at fixed strain under the field's forces on their zero-field Born charges, with the symmetry that the field leaves. Gaps are on a finer mesh through Γ. A hybrid's is for the r²SCAN+rVV10 structure, as PBEsol's gap there plus the hybrid's change from it on a coarse mesh. The dielectric-dependent hybrid is PBE0 with its share of exact exchange set to 1 over PBEsol's mean optical permittivity there.", "definitions": "Permittivities are relative and at fixed strain, for one domain with classical ions at 0 K, and have no part from moving walls, hopping defects or carriers. a, b and c are the conventional axes of the ideal rutile structure, as this cell deforms them. Where it shears them, values along a, b and c are along the three perpendicular directions that lie nearest to them. A mean is a third of the trace. A numerical range is for every force constant being 0.1 eV/Å² stiffer or softer, and a permittivity is given as over a value where a direction that carries a dipole is too flat to resolve. The permittivity between two fields is the change in electric displacement over the change in field, each applied to the relaxed cell. An axis's soft mode is the lowest transverse vibration that gives at least a tenth of the ions' permittivity along it, or else the one that gives most. Where several give about a tenth, a slight change in the forces can change which that is. Even with no strain, a film's plane can split equal vibrations, and so their share. A negative frequency is an imaginary one. A polar distortion is one that allows a polarisation which the ions on their ideal sites wouldn't, and may be only a dopant's off-centring. Shifts are from the nearest ideal sites, less the anions' mean shift. Their polarisation has no part from the electrons, and includes that of the atoms that move around a dopant or vacancy, which isn't ferroelectricity. Space groups hold within 0.012 Å, and coordinations are Hoppe's effective ones. A cell's framework is the bonds of the cations on Ti's sites, up to 1.3 times each one's mean length. The cell counts as its phase while it keeps most of the ideal framework's bonds, gains few others, and keeps roughly its shape, so it may be tilted, distorted, or rebuilt around a dopant.", "known_errors": ["Against measurements, where the first method is judged by marks that were set beforehand. In these checks alone, a cell with any polar distortion counts as having a 1/ε of 0, since none of the measured crystals is ferroelectric.", "1/ε of rutile, anatase, SnO₂ and GeO₂ at room temperature, in r²SCAN+rVV10, PBEsol and the LDA: 7 values are off by a mean 27%, 31% and 21%, or with signs −23%, −31% and −19% (mark 20%). That misses.", "1/ε of rutile, titanates and BaZrO₃ under 50 K, in r²SCAN+rVV10, PBEsol and the LDA: 6 values are off by a mean 32%, 49% and 31%, or with signs −27%, −49% and −2.7% (mark 20%). That misses.", "1/ε between undoped oxides or their axes, in r²SCAN+rVV10, PBEsol and the LDA: 20 changes are off by 23%, 24% and 26% of their mean size (mark 50%); the sign is right in 20, 20 and 20 of 20 (mark 80%). That passes. Scored again afterwards, with each polar cell's own permittivity: 20 changes are off by 24%, 26% and 26% of their mean size; the sign is right in 20, 19 and 20 of 20.", "1/ε with doping or alloying, in rutile, perovskites and MgO, where Al in rutile has only a sign, in r²SCAN+rVV10, PBEsol and the LDA: 7 changes are off by 132%, 122% and 136% of their mean size (mark 50%); the sign is right in 8, 5 and 7 of 10 (mark 80%). That misses. Scored again afterwards, with each polar cell's own permittivity: 7 changes are off by 62%, 72% and 63% of their mean size; the sign is right in 8, 6 and 7 of 10.", "Anatase's soft mode under strain, with no measurement on strained rutile, in r²SCAN+rVV10, PBEsol and the LDA: 3 changes are off by 113%, 121% and 62% of their mean size (mark 50%); the sign is right in 3, 3 and 3 of 3 (mark 100%). That misses.", "SrTiO₃'s permittivity between ±1 MV/cm at room temperature, from a fit that is probably extrapolated, and which of two directions in rutile a field lowers more, in r²SCAN+rVV10, PBEsol and the LDA: 1 value is off by 39%, 54% and 17%, or with signs 39%, 54% and 17% (mark 30%); the sign is right in 1, 1 and 1 of 1 (mark 100%). That misses.", "Undoped oxides' soft modes at room temperature, in r²SCAN+rVV10, PBEsol and the LDA: 11 values are off by a mean 17%, 27% and 15%, or with signs −14%, −27% and −9% (mark 15%). That misses.", "Lattice constants from rutile to RuO₂, IrO₂ and SnO₂, in r²SCAN+rVV10, PBEsol and the LDA: 6 changes are off by 10%, 17% and 16% of their mean size (mark 20%); the sign is right in 6, 6 and 6 of 6 (mark 100%). That passes.", "Undoped oxides' lattice constants at room temperature, in r²SCAN+rVV10, PBEsol and the LDA: 12 values are off by a mean 0.2%, 0.3% and 1.2%, or with signs −0.2%, −0.3% and −1.2% (mark 0.5%). That passes.", "Undoped oxides' optical permittivity, which for the first method is PBEsol's on its structure, in r²SCAN+rVV10, PBEsol and the LDA: 7 values are off by a mean 15%, 16% and 15%, or with signs 15%, 16% and 15% (mark 10%). That misses.", "Undoped oxides' gaps, mostly optical ones, in HSE06, the dielectric-dependent hybrid, r²SCAN+rVV10, PBEsol and the LDA: 18 values are off by a mean 8%, 6%, 29%, 42% and 40%, or with signs −2.6%, 3.0%, −29%, −42% and −40% (mark 10%); 11 changes are off by 38%, 20%, 38%, 48% and 43% of their mean size (mark 50%); the sign is right in 10, 11, 10, 9 and 10 of 11 (mark 80%). That passes.", "Undoped rutile TiO₂ is much too soft here. Its permittivity in r²SCAN+rVV10 is about 270 along a and 440 along c, against a measured 90 and 167 at room temperature, and 115 and 251 at 4 K (Samara and Peercy). So it probably turns polar too readily with strain or dopants. In PBEsol even the stress-free crystal distorts, by its vibration at (½, ½, ¼), which the real one doesn't.", "A ferroelectric cell's permittivity is that of one frozen domain. So a dopant or strain that makes it more polar can lower it here, and yet raise it at room temperature, by bringing the Curie point nearer. No such permittivity has a check against measurements.", "A finer k-mesh moved a soft mode's force constant by up to 0.1 eV/Å² in rutile, anatase and SrTiO₃, which is about 3% of a permittivity of 100, and 30% of one of 1,000. Equivalent axes can differ by as much. Four cases were repeated whole on finer meshes, which moved their gaps by under 1%.", "In the first 63 repeats in Quantum ESPRESSO, with other potentials, PBEsol's 1/ε differed by a median 3%. Soft crystals differed more: KTaO₃'s permittivity was about 330 here and 2,500 there, and BaO's 109 and 75.", "A doped cell is one arrangement, and not an average over them. So the arrangement, and the cell's shape, can decide the sign of a change, and of a trend with the share.", "The learned potential slightly favours polar forms. Of the first 135 cells that were searched again from another seed, two ended lower, by 1 and 4 meV per formula unit. "], "doubts": ["Some of these results are doubtful; see the notes after them."], "static_permittivity_normal_to_the_film": {"r²SCAN+rVV10": 98.3, "PBEsol": 138, "LDA": 85.6}, "static_permittivity_along_a_b_c": {"r²SCAN+rVV10": [68.9, 68.9, 98.3], "PBEsol": [86.8, 86.8, 138], "LDA": [63.0, 63.0, 85.6]}, "mean_static_permittivity": {"r²SCAN+rVV10": 78.7, "PBEsol": 104, "LDA": 70.5}, "principal_static_permittivities": {"r²SCAN+rVV10": [66.0, 68.7, 101], "PBEsol": [71.7, 98.2, 142], "LDA": [60.8, 62.5, 88.2]}, "optical_permittivity_along_a_b_c": {"PBEsol on the r²SCAN+rVV10 structure": [6.05, 6.05, 6.85], "PBEsol": [6.0, 6.0, 6.83], "LDA": [6.1, 6.1, 6.91]}, "normal to the film": {"static_permittivity's_numerical_range": {"r²SCAN+rVV10": [94.4, 103], "PBEsol": [130, 147], "LDA": [82.9, 88.5]}, "permittivity_between_fields_of_±1_MV_per_cm": {"r²SCAN+rVV10": 93.3, "PBEsol": 119, "LDA": 82.2}, "polarisation_gained_in_each_field_uC_per_cm2": {"r²SCAN+rVV10": [7.92, 8.43], "PBEsol": [10.66, 10.32], "LDA": [7.24, 7.14]}, "energy_stored_in_each_field_J_per_cm3": {"r²SCAN+rVV10": [3.8, 4.12], "PBEsol": [4.98, 4.79], "LDA": [3.54, 3.46]}}, "soft_mode_along_a_b_c_per_cm": {"r²SCAN+rVV10": [90, 90, 116], "PBEsol": [33, 33, 88], "LDA": [91, 91, 120]}, "its_share_of_the_ions'_permittivity": {"r²SCAN+rVV10": [0.12, 0.12, 0.32], "PBEsol": [0.21, 0.21, 0.3], "LDA": [0.12, 0.12, 0.11]}, "the_cell's_lowest_and_highest_optical_vibration_per_cm": {"PBEsol": [33, 846]}, "gap_eV": {"r²SCAN+rVV10": 2.58, "PBEsol": 2.21, "LDA": 2.19, "HSE06": 3.78, "dielectric-dependent hybrid": 3.65}, "dielectric-dependent_hybrid's_share_of_exact_exchange": 0.158, "space_group": {"r²SCAN+rVV10": "Cm, whose arrangement is itself polar", "PBEsol": "Cm, whose arrangement is itself polar", "LDA": "Cm, whose arrangement is itself polar"}, "a_b_c_A": {"r²SCAN+rVV10": [4.599, 4.599, 2.982], "PBEsol": [4.61, 4.61, 2.974], "LDA": [4.565, 4.565, 2.952]}, "angles_deg": {"r²SCAN+rVV10": [89.9, 89.9, 88.5], "PBEsol": [89.9, 89.9, 88.4], "LDA": [89.9, 89.9, 88.5]}, "volume_per_formula_unit_A3": {"r²SCAN+rVV10": 31.53, "PBEsol": 31.59, "LDA": 30.76}, "mean_polar_shift_of_Ti_along_a_b_c_A": {"r²SCAN+rVV10": [0.0, 0.0, -0.09], "PBEsol": [-0.001, -0.001, -0.099], "LDA": [0.004, 0.004, -0.094]}, "polarisation_of_the_ions'_shifts_by_formal_charges_uC_per_cm2": {"r²SCAN+rVV10": 14.5, "PBEsol": 16.1, "LDA": 15.5}, "as_a_film": {"normal_along_a_b_c": [0.0, 0.0, 1.0], "mean_stress_in_the_plane_GPa": {"r²SCAN+rVV10": 0.0, "PBEsol": 0.0, "LDA": 0.0}, "energy_over_the_stress-free_cell_meV_per_formula_unit": {"r²SCAN+rVV10": 0.0, "PBEsol": 0.0, "LDA": 0.0}}, "what_explains_them_in_r²SCAN+rVV10": {"by_element": {"Mg": {"mean_bond_A": 1.989, "shortest_bond_A": 1.973, "coordination": 5.0, "largest_shift_A": 0.14, "mean_PBEsol_born_charge_along_a_b_c_e": [2.36, 2.36, 2.37]}, "Ti": {"mean_bond_A": 1.931, "shortest_bond_A": 1.745, "coordination": 5.4, "largest_shift_A": 0.4, "mean_PBEsol_born_charge_along_a_b_c_e": [5.5, 5.5, 6.42]}, "O": {"largest_shift_A": 0.19, "mean_PBEsol_born_charge_along_a_b_c_e": [-2.72, -2.72, -3.15]}}, "framework's_bonds": {"ideal": 45, "lost": 0, "new": 0}, "cations_on_the_sites_beside_each_anion_vacancy": ["Mg Ti Ti"], "valence_edge": {"over_the_mean_potential_at_the_oxygen_cores_eV": 122.61, "elements'_shares": {"O": 0.97}}, "conduction_edge": {"over_the_mean_potential_at_the_oxygen_cores_eV": 125.18, "elements'_shares": {"Ti": 0.94, "O": 0.06}}}, "changes": {"from": "rutile TiO₂ with 1 Mg for Ti and 1 O vacancy in 8 formula units, in the lowest arrangement found, stress-free", "1000 over the mean static permittivity": {"r²SCAN+rVV10": 0.0, "PBEsol": 0.0, "LDA": 0.0, "methods_agree_on_the_sign": "too close to tell"}, "the gap, in eV": {"r²SCAN+rVV10": 0.0, "PBEsol": 0.0, "LDA": 0.0, "HSE06": 0.0, "dielectric-dependent hybrid": 0.0, "methods_agree_on_the_sign": "too close to tell"}}, "second_code": {"method": "PBEsol in Quantum ESPRESSO 7.5, with PseudoDojo's norm-conserving potentials at 100 Ry, on VASP's PBEsol structure and k-points. It has its own optical permittivity, Born charges and forces, with the ions free only along VASP's responses to fields. A negative inverse means that this structure is unstable there.", "1000_over_each_principal_static_permittivity": {"VASP": [7.1, 10.2, 13.9], "Quantum ESPRESSO": [7.5, 11.7, 14.4]}, "mean_optical_permittivity": {"VASP": 6.28, "Quantum ESPRESSO": 6.21}, "its_pressure_less_VASP's_GPa": -0.4}, "wholly_in_r²SCAN+rVV10": {"method": "The same structure and force constants, with r²SCAN+rVV10's own optical permittivity and Born charges, from finite fields on a k-mesh of their own. In tests in PBEsol, such meshes made the optical permittivity 2 to 3% too low.", "static_permittivity_along_a_b_c": [66.2, 66.2, 93.1], "optical_permittivity_along_a_b_c": [5.33, 5.33, 6.08]}, "r²SCAN+rVV10_structure": {"cell_A": [[4.658, 4.658, 0.004], [4.54, -4.54, 0.0], [-4.602, -0.062, -5.967]], "fractional_positions": {"Mg": "0.3522 0.8631 0.7262", "Ti": "0.1221 0.6327 0.2653; 0.8954 0.3899 0.7798; 0.2328 0.2530 0.5060; 0.6213 0.1471 0.2941; 0.0622 0.0004 0.0007; 0.7353 0.7474 0.4949; 0.4987 0.4942 0.9883", "O": "0.3758 0.1816 0.7470; 0.3758 0.5653 0.7470; 0.0299 0.7378 0.4756; 0.4406 0.7393 0.4785; 0.1138 0.3101 0.2375; 0.1138 0.9275 0.2375; 0.1974 0.4986 0.9972; 0.8760 0.0699 0.7565; 0.8760 0.6866 0.7565; 0.5514 0.2553 0.5106; 0.9429 0.2530 0.5061; 0.6266 0.4199 0.2448; 0.3362 0.0039 0.0078; 0.6266 0.8249 0.2448; 0.8023 0.4986 0.9972"}}, "notes_on_the_results": {"doubts": ["In PBEsol and the LDA the cell is polar, so its permittivity may be a frozen ferroelectric's, and far from that at room temperature."]}, "run_times": ["a search with the learned potential PET-MAD, 2 runs (23 atoms): 64 to 65 s each on 16 vCPUs (AMD EPYC, Intel Xeon).", "a search with the learned potential PET-MAD (23 atoms): 130 s on 32 vCPUs (AMD EPYC).", "PBEsol permittivity and Born charges by perturbation theory in Quantum ESPRESSO (23 atoms): 2,913 s on 16 vCPUs (AMD EPYC).", "PBEsol forces on displaced atoms in Quantum ESPRESSO, 3 runs (23 atoms): 548 to 669 s each on 16 vCPUs (AMD EPYC)."]}